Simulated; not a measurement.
{"step": "CH2NH2* → CH2NH* + H*", "face": "NbSi₂(10-12)", "about": "Part of a network of reactions for the thermal atomic layer deposition of NbSi2 on itself. The slab was cut from the crystal at rev-vdW-DF2's lattice (a = 4.810, c = 6.607 Å), and is 7.6 Å thick, with its lowest 52% of atoms held and Si outermost. In rev-vdW-DF2 it had the lowest surface energy, by only 1 to 3%, of 24 endings of 6 low-index faces that aren't polar, each in its smallest cell, at chemical potentials midway between those of the film's equilibria with its two neighbouring solids. In rev-vdW-DF2's tests of this slab with Cl, CO and an adatom, a finer k-mesh than the energies' moved an energy of adsorption by up to 0.006 eV (0.5%), a wider cell (where the site was the same) by 0.01 eV (1.0%), and more held layers by 0.03 eV (2.5%), where the percentages are of those energies' mean size.", "method": "Plane-wave PAW DFT in our DFT code. rev-vdW-DF2 made the structures and vibrations, from starts that learned potentials proposed, and r²SCAN+rVV10, optB88-vdW and RPBE are single points on those structures. optB88-vdW is close kin to rev-vdW-DF2, so their agreement shows little, and RPBE has no dispersion, so it binds large fragments too weakly. A star marks what is adsorbed. Each fragment is alone in its cell on a clean face, where a film that grows is crowded and rough. Energies are electronic, with no zero-point energy unless they say so. The slab is Nb27Si60, with its lowest 45 atoms held, in a cell of 1.53 nm² by 22.5 Å, with a dipole correction. Its k-mesh is 2×2 shifted for structures and 3×3 shifted for energies, which are extrapolated from a Gaussian smearing of 0.2 eV. Each energy had a search for lower electronic states. rev-vdW-DF2's also tested for a magnet, and the other methods have spin only where it found one. Wavenumbers are with the slab held still, so by the reduced mass the stretch of a bond to one of its atoms is too low, by up to about half where that atom is much the lighter. Reactants and products are each at their lowest found, and apart, from runs that aren't among those timed here. Atoms count as bonded within 1.22 times the sum of their covalent radii plus 0.1 Å, and hollows of different stacking aren't told apart.", "search": "The learned potential PET-MAD began 18 scans and 40 guesses with the bonds half made, and refined the lowest, which it also tried at 24 other places. Another learned potential climbed from 32 copies of the lowest tops. DFT tried 4 of the lowest paths, and a lower one may exist. Moves between sites and conformers are taken to be faster than the step. One calculator jumped between all these structures, which is the likely cause of any warning on its trajectory's energy.", "known_errors": ["Against 15 barriers of small molecules on Ru, Rh, Ir and NiAl, derived from measurements (three are those of functionals that match molecular beams, one of them RPBE), the mean absolute error was 0.41 eV (46% of the mean size) in rev-vdW-DF2, 0.50 (55%) in r²SCAN+rVV10, 0.35 (39%) in optB88-vdW and 0.16 (18%) in RPBE. On average rev-vdW-DF2 put the 7 from the gas 0.56 eV (77%) too low, the 5 splittings on the surface 0.29 eV (31%) too low and the 3 recombinations 0.28 eV (22%) too high. In rev-vdW-DF2, 29 differences between them of over 0.2 eV (0.87 on average) were 58% off, and 86% had the right sign. So rev-vdW-DF2 missed our pass mark (0.2 eV and 25%, with differences under 50% off and 85% right in sign). RPBE met it. Trends between faces are barely tested. No measured case had a halogen, a precursor or a large ligand, or was on Mo or a silicide.", "A random 162 steps were searched again on PET-MAD alone, about three times as hard and from another seed. In rev-vdW-DF2 its top was over 0.1 eV lower (about 14% of a typical barrier) in 24, and that much higher in 11. Only 10 of the lower ones were converged saddles that lead to the products, and those were at most 0.5 eV lower.", "As a test of the program alone, VASP made r²SCAN+rVV10 single points on the same structures for 1099 steps of smaller fragments without spin. Its barriers differed from our DFT code's by a mean 0.004 eV (0.6% of their mean size), and by at most 0.03."], "outcome": "The top is a saddle that was converged on DFT's forces, with a negative curvature along its mode. DFT relaxations from its two sides gave the structures before and after it. Those could stop at 0.05 eV/Å, so either may be a shelf and no true minimum.", "top_above_the_reactants_eV": {"rev-vdW-DF2": 1.23, "r²SCAN+rVV10": 1.35, "optB88-vdW": 1.26, "RPBE": 1.35, "range": "0.12 eV, 9% of their mean size (0.12 eV without RPBE)"}, "reaction_energy_eV": {"rev-vdW-DF2": -0.08, "r²SCAN+rVV10": -0.1, "optB88-vdW": -0.05, "RPBE": 0.02, "range": "0.12 eV, of values near zero (0.05 eV without RPBE)", "signs": "too near zero to tell"}, "rates": {"about": "By transition-state theory, at kT/h over the highest in free energy of the top and the two sides, with no tunnelling, diffusion or count of equivalent paths. Where two fragments meet, a constant is per site, and is to be multiplied by both coverages. The adsorbate's atoms vibrate harmonically on a rigid slab, with imaginary modes and those under 50 cm⁻¹ raised to that, which understates the entropy of what is loosely bound.", "°C": [200, 300, 400], "forward": {"rev-vdW-DF2_zero_point_change_to_the_top_eV": -0.23, "rev-vdW-DF2_prefactor_over_the_top_at_300_°C_per_s": "5.4e+12", "log10_rate_constant_per_s": {"rev-vdW-DF2": [2.1, 4.0, 5.3], "r²SCAN+rVV10": [0.7, 2.9, 4.4], "optB88-vdW": [1.7, 3.7, 5.1], "RPBE": [0.8, 2.9, 4.5], "range": [1.4, 1.1, 0.9], "range_without_RPBE": [1.4, 1.1, 0.9]}}, "backward": {"rev-vdW-DF2_zero_point_change_to_the_top_eV": -0.08, "rev-vdW-DF2_prefactor_over_the_top_at_300_°C_per_s": "1.2e+13", "log10_rate_constant_per_s": {"rev-vdW-DF2": [-0.2, 2.2, 3.9], "r²SCAN+rVV10": [-1.6, 1.0, 2.8], "optB88-vdW": [-0.2, 2.2, 3.9], "RPBE": [-0.4, 2.0, 3.7], "range": [1.4, 1.2, 1.1], "range_without_RPBE": [1.4, 1.2, 1.1]}}}, "in_rev-vdW-DF2": {"apart": {"CH2NH2*": "C to 1 Si; N to 1 Nb", "CH2NH*": "C to 1 Si; N to 1 Nb and 1 Si", "H*": "H to 1 Nb and 1 Si"}, "along_the_path": {"before": {"eV_against_the_top_on_the_structures_mesh": -1.22, "parting_N4–H5_Å": 1.03, "bonded": "C to 1 Si; N to 1 Nb"}, "top": {"eV_against_the_top_on_the_structures_mesh": 0.0, "parting_N4–H5_Å": 1.6, "bonded": "C to 1 Si; N to 1 Nb; H to 1 Nb and 1 Si"}, "after": {"eV_against_the_top_on_the_structures_mesh": -0.52, "parting_N4–H5_Å": 2.85, "bonded": "C to 1 Si; N to 1 Nb; H to 1 Nb and 1 Si"}}, "at_the_top": {"bonds_to_the_slab_Å": {"C1–Si(s)": [1.92], "N4–Nb(s)": [2.17], "H5–Si(s)": [1.81], "H5–Nb(s)": [2.19]}, "own_bonds_Å": {"C1–H2": 1.11, "C1–H3": 1.11, "C1–N4": 1.46, "N4–H6": 1.03}, "bader_charge_e": -1.15, "bader_charges_e": {"C1": -0.32, "H2": 0.03, "H3": 0.01, "N4": -1.07, "H5": -0.15, "H6": 0.35}, "work_function_eV": {"clean": 4.98, "with_it": 4.67}, "d_band_centre_of_the_bonded_atoms_when_clean_eV": 0.6, "largest_move_of_a_slab_atom_Å": 0.25, "wavenumbers_cm-1": "1112i 157 235 336 446 535 590 684 928 985 1008 1071 1116 1245 1399 2879 2926 3343", "structure_Å": "C1 0.00 0.00 1.26; H2 0.76 -0.51 1.88; H3 -0.46 0.80 1.88; N4 -0.97 -0.94 0.71; H5 -2.00 0.10 0.05; H6 -1.62 -1.34 1.40; Si(s) 0.78 0.68 -0.35; Nb(s) -0.29 -1.96 -1.08; Nb(s) -3.22 -0.79 -1.54; Si(s) -2.32 1.72 -0.70"}}, "run_times": ["a search for a fragment's poses with the learned potential PET-MAD (93 atoms): 270 s on 16 vCPUs (AMD EPYC).", "a search for a step's saddles with the learned potential PET-MAD (93 atoms): 684 s on 16 vCPUs (Intel Xeon).", "rev-vdW-DF2 search for a saddle and its ends in our DFT code, with the learned potential PET-MAD choosing the steps, 2 runs (93 atoms): 622 to 836 s each on 16 vCPUs (AMD EPYC, Intel Xeon).", "rev-vdW-DF2 relaxation of a slab in our DFT code (87 atoms): 33 s on 16 vCPUs (AMD EPYC).", "rev-vdW-DF2 single point on a slab in our DFT code, with a search for lower electronic states, 3 runs (87 to 93 atoms): 16 to 234 s each on 16 vCPUs (AMD EPYC).", "r²SCAN+rVV10 single point on a slab in our DFT code, with a search for lower electronic states, 2 runs (87 to 93 atoms): 126 to 161 s each on 16 vCPUs (AMD EPYC).", "optB88-vdW single point on a slab in our DFT code, with a search for lower electronic states, 2 runs (87 to 93 atoms): 36 to 72 s each on 16 vCPUs (AMD EPYC, Intel Xeon).", "RPBE single point on a slab in our DFT code, with a search for lower electronic states, 2 runs (87 to 93 atoms): 31 to 55 s each on 16 vCPUs (AMD EPYC, Intel Xeon).", "searches for saddles and their ends with a learned potential, and not DFT (93 atoms): 6 s on one shared H100.", "rev-vdW-DF2 force constants of an adsorbate by finite differences in our DFT code (93 atoms): 1,232 s on 16 vCPUs (Intel Xeon)."]}